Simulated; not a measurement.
{"formula": "EuAtCl", "space_group": "Pnma", "property": "relaxed structure and formation energy", "method": {"name": "r²SCAN+rVV10", "program": "our DFT code", "known_error": "On compounds with a large volume per atom in our tests, it missed measured formation enthalpies by 0.06 eV per atom and volumes by 1.7% on average."}, "notes": ["DFT took every step of the relaxation. No distortion of lower symmetry was looked for, except any that an order of spins or orbitals brings, so the crystal may be unstable against one.", "The values with spin–orbit coupling rest on a further run, with no atom moved and the spins started along c. All the others leave it out. In our tests on six compounds, our DFT code and VASP differed by 0.01 eV per atom on average in the coupling's effect on the formation energy.", "The hull is built from a list of measured and predicted phases of these elements, in the same method. Most of those were relaxed by a learned potential and then loosely by DFT, which in a few left the potential's cell as it was.", "Our list of phases has no other structure of this formula, so none was compared.", "Nearly all the compounds of At from which the hull is built are copies of like elements' compounds, so a missing competing phase is likelier than usual.", "r²SCAN can make the volume of a compound of divalent Eu 5% too small. Spin–orbit coupling, left out unless a result names it, is strong in At. In our r²SCAN tests it raised four astatides' formation energies by 0.2 eV per At atom, lowered KAtF₄'s by as much, and narrowed the astatides' gaps by up to 0.9 eV.", "Astatine has no stable isotope, so this crystal is radioactive.", "Its two gaps alone don't show whether spin–orbit coupling has inverted the bands.", "With spin–orbit coupling a gap in r²SCAN+rVV10 is usually too narrow, unless the bands are inverted, so it needn't be nearer the real one than the gap without.", "r²SCAN+rVV10 can choose the wrong magnetic order, or give one to a crystal that really has none."], "values": {"formation_energy_eV_per_atom": -2.227, "energy_above_hull_meV_per_atom": 0, "band_gap_eV": 1.19, "gap_is_direct": true, "least_direct_gap_eV": 1.19, "density_g_per_cm3": 7.06, "volume_Å3_per_atom": 31.18, "magnetic_order": "ferromagnetic", "kind_of_order_is_decided_in_this_method": true, "net_moment_μB_per_formula_unit": 7.0, "formation_energy_with_spin_orbit_eV_per_atom": -2.145, "band_gap_with_spin_orbit_eV": 0.9, "dimensions_of_bonding": 3, "is_polar": false, "nearest_neighbours_Å": {"Eu–Cl": 2.96, "Eu–At": 3.48}, "neighbours": {"Eu": "4 Cl (1 at 2.96, 2 at 2.97 and 1 at 3.32 Å) and 5 At (2 at 3.48, 1 at 3.53 and 2 at 3.54 Å)", "At": "5 Eu (2 at 3.48, 1 at 3.53 and 2 at 3.54 Å)", "Cl": "4 Eu (1 at 2.96, 2 at 2.97 and 1 at 3.32 Å)"}, "lowest_mixture_of_other_formulas": [{"formula": "EuAt2", "space_group": "P-3m1", "share_of_atoms": 0.5, "formation_energy_eV_per_atom": -1.584, "structure_is_by_analogy": true}, {"formula": "EuCl2", "space_group": "Pnma", "share_of_atoms": 0.5, "formation_energy_eV_per_atom": -2.838, "structure_is_from": "the Materials Project"}], "energy_above_that_mixture_meV_per_atom": -16}, "structure": {"cell": {"a": 8.271, "b": 4.696, "c": 9.632}, "sites": [["Eu", "4c", 0.2094, 0.25, 0.1171], ["At", "4c", 0.4754, 0.25, 0.8309], ["Cl", "4c", 0.3569, 0.25, 0.4376]], "relaxed_in": "r²SCAN+rVV10", "before_relaxation": {"source": "a guess, made by putting other elements into another crystal's structure, with its cell estimated from like compounds, by learned potentials and a fit to DFT's volumes", "space_group": "Pnma", "cell": {"a": 7.858, "b": 4.731, "c": 8.793}, "sites": [["Eu", "4c", 0.2137, 0.25, 0.1223], ["At", "4c", 0.4743, 0.25, 0.8305], ["Cl", "4c", 0.3573, 0.25, 0.437]]}}, "notes_on_the_results": {"notes": ["Through its 4 Cl, Eu shares edges with 2 Eu, and corners with 8 Eu (Eu–Cl–Eu 101 to 118°). That count leaves out At.", "The formation energy is relative to distorted bcc Eu (antiferromagnetic in r²SCAN+rVV10), solid At₂ (a calculated form, as the solid has never been made) and Cl₂ molecules.", "The relaxed crystal is itself among the listed phases, one built by analogy with a form of EuICl.", "The band gap is direct, at Γ. Both edges of the gap belong to the majority spin. r²SCAN puts europium's filled 4f states too high, so the real gap may be much wider than r²SCAN's."]}, "run_times": {"relaxation_and_ground_state": ["Our DFT code, r²SCAN+rVV10 single point, 11 runs (spin-polarised): from 60 s (12 atoms, 16 k-points, light settings) to 1.9 min (12 atoms, 45 k-points) on 4 vCPUs (Intel Xeon), summing to 16 min.", "Our DFT code, r²SCAN+rVV10 single point, 14 runs (spin-polarised): from 32 s (24 atoms, 12 k-points, light settings) to 6.1 min (48 atoms, 28 k-points) on 16 vCPUs (Intel Xeon), summing to 19 min.", "Our DFT code, r²SCAN+rVV10 relaxation, 2 runs (12 atoms, spin-polarised): 44 s (54 k-points, 2 steps) and 9.3 min (60 k-points, 20 steps) on 16 vCPUs (Intel Xeon).", "Our DFT code, r²SCAN+rVV10 single point with band energies, 2 runs (12 atoms, 112 k-points, spin-polarised): 48 s (bands at 4 k-points) and 1.7 min (bands at 54 k-points) on 16 vCPUs (Intel Xeon).", "Our DFT code, r²SCAN+rVV10 single point with band energies (12 atoms, 16 k-points, bands at 12 k-points, spin-polarised): 2.3 min on 4 vCPUs (Intel Xeon).", "Our DFT code, r²SCAN+rVV10+SOC single point with band energies, 2 runs (12 atoms, 16 k-points): 3.9 min (bands at 12 k-points) and 20 min (with a search for the band edges over many further k-points) on 16 vCPUs (Intel Xeon).", "Together these used 16 vCPU-hours."]}}